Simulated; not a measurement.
{"stack_from_the_bottom_up": "Mo(110) | Al3Li(111)", "subject": "The electrical resistance and the adhesion of a clean, sharp join of two conductors, as at the floor of a via in a chip's wiring.", "series": ["Sharp joins with Mo(110) (what changes is the other conductor, and with it the match of the lattices)", "Sharp joins with Al3Li(111) (what changes is the other conductor, and with it the match of the lattices)"], "method": {"structure": "Plane-wave PAW r²SCAN in our DFT code, at 0 K, with a smooth cutoff centred on 450 eV and no spin–orbit coupling. The slab has 120 atoms and 84 Å², with vacuum beyond it and a dipole correction. Its crystals share one plane lattice, at which each bulk was relaxed along the normal. Each lead's outer planes keep that bulk's spacing, and the upper ones move as one block. The rest was relaxed with 10 k-points in the plane and 0.2 eV of Gaussian smearing, without spin.", "search": "The learned potentials PET-MAD-XS and PET-MAD proposed forms, in 360 relaxations and short anneals. Those varied each crystal's translation and twin, and the number of each lead's atoms at its face (by whole formula units), which come from or go to its bulk. 2 of 2 independent searches ended within 0.01 J/m² of PET-MAD's lowest. r²SCAN relaxed 3 forms, and the lowest that kept both leads' crystals whole is given. The faces, their terminations and orientation, and the repeat were chosen, and not searched. The interfaces were kept sharp, so mixing and reaction weren't tried.", "resistance": "Landauer transmission at zero bias between two semi-infinite perfect crystals, from plane-wave PAW DFT in our DFT code, in r²SCAN, PBEsol and LAK (the meta-GGA of Lebeda, Aschebrock and Kümmel), all on one structure. The junction's potential comes from a slab of 240 atoms, with about 15 Å or more of each crystal, k-points that span 38 Å or more, a Gaussian smearing of 0.1 eV and no search for lower electronic states. Each crystal's potential comes from a bulk run of its own. The plane waves fade out smoothly around 450 eV in r²SCAN, 300 eV in PBEsol and 570 eV in LAK. The conductance per area, G, is averaged over the electrons' energies at 300 K, with the atoms at rest, and is summed over 56 inequivalent k-points in r²SCAN, on a fixed mesh of 18×6. With G₁ and G₂ the perfect crystals' ballistic conductances, the specific resistance is 1/G − (1/G₁ + 1/G₂)/2, a formula that takes the arriving electrons' directions to be randomised. 1 fΩ m² is 10⁻¹⁵ Ω m².", "adhesion": "The work of adhesion parts two materials. A bare lead is left with a perfect, pure face, for which any atoms come from or go to its bulk. Each half keeps the stack's plane lattice, and was shaken and relaxed by r²SCAN, with no search for reconstructions. The energies are single points with 22 k-points and 0.15 eV of smearing, extrapolated to none, each with a search for lower electronic states, which tries other magnetic orders in r²SCAN only. PBEsol and RPBE use r²SCAN's structures, scaled evenly to their own mean volume of the two leads."}, "checks_and_errors": {"resistance": "This method missed its lab check. On sharp joins of 27 pairs of elemental metals, the main method differed from the resistances measured in cold, mostly sputtered multilayers by a factor of 1.8 on average, with 16 too high, and several off by over threefold. A magnet counted by a quarter of the sum of its two spins' resistances. Without the 4 pairs that mix most in those samples the mean factor was 1.6. Where two pairs' measurements differ by over 75%, it ordered them rightly 83% of the time. Through a layer of h-BN it was many orders of magnitude under the one measurement, whose transferred sheet may not have been in clean contact. We found no usable measurement for a conducting liner, a residue or a compound's join. As a second code, SIESTA with TBtrans repeated 88 of our smaller junctions in PBEsol, on the same structures and by the same formula. Of those, 53 had a liner or residue, and 81 were drawn at random. It gave no result on 2 more. It hadn't finished 2 more. Our DFT code's whole resistance differed from SIESTA's by a median 1.9%, and by at most 17%.", "adhesion": "Works of adhesion missed our lab check, on 12 similar pairs, nearly all with Cu. Clean cells at 0 K differed from the measurements, most of which were made hot, by 99% of their size on average (10 too high).", "our_tests_of_these_stacks": "In 12 stacks, longer leads with refined k-points moved the resistance by under 4%, but by 9% through graphene. In eight, denser k-points moved the work by under 1%. Relaxing 4 Å more of each lead moved the work by up to 3%, and the resistance by up to 4% in six joins and by 5, 9 and 21% through three crystalline films. In 12 joins drawn at random, a search of twice the effort from another seed found a form over 0.01 J/m² lower once, by 0.02 J/m². Another orientation can change both values far more. ", "limits": "A real join is often rough, mixed or contaminated. A small repeat has no widely spaced misfit dislocations, and fixes the crystals' orientation and strain."}, "layers_in_r²SCAN": {"lower Mo": {"crystal": "bcc", "surface_cells": 12, "principal_strains_in_the_plane_percent": [1.8, -2.4], "strain_along_the_normal_percent": 0.2}, "upper Al3Li": {"crystal": "L12", "surface_cells": 3, "principal_strains_in_the_plane_percent": [2.5, -1.8], "strain_along_the_normal_percent": -0.2, "least_angle_between_its_closest_rows_and_those_of_the_crystal_below_deg": 0}, "atoms_added_to_the_lower_and_the_upper_lead's_perfect_face": [0, 0]}, "resistance": {"by_method": {"r²SCAN": {"specific_resistance_fOhm_m2": 1.4, "conductance_per_fOhm_m2": 0.4189, "perfect_crystal's_ballistic_conductance_per_fOhm_m2": {"lower Mo": 1.15, "upper Al3Li": 0.909}, "percent_of_channels_reflected": {"lower Mo": 63.6, "upper Al3Li": 53.9}, "percent_that_must_reflect_for_want_of_a_channel_at_the_same_wavevector_of_this_cell": {"lower Mo": 23.0, "upper Al3Li": 3.0}, "change_in_the_resistance_on_every_other_k_point_percent": -2.0}, "PBEsol": {"specific_resistance_fOhm_m2": 1.32, "conductance_per_fOhm_m2": 0.4405, "perfect_crystal's_ballistic_conductance_per_fOhm_m2": {"lower Mo": 1.2, "upper Al3Li": 0.927}, "percent_of_channels_reflected": {"lower Mo": 63.4, "upper Al3Li": 52.5}, "percent_that_must_reflect_for_want_of_a_channel_at_the_same_wavevector_of_this_cell": {"lower Mo": 25.0, "upper Al3Li": 2.0}, "change_in_the_resistance_on_every_other_k_point_percent": -2.8}, "LAK": {"specific_resistance_fOhm_m2": 1.49, "conductance_per_fOhm_m2": 0.3998, "perfect_crystal's_ballistic_conductance_per_fOhm_m2": {"lower Mo": 1.12, "upper Al3Li": 0.889}, "percent_of_channels_reflected": {"lower Mo": 64.2, "upper Al3Li": 55.0}, "percent_that_must_reflect_for_want_of_a_channel_at_the_same_wavevector_of_this_cell": {"lower Mo": 22.0, "upper Al3Li": 2.0}, "change_in_the_resistance_on_every_other_k_point_percent": -1.9}}, "range_across_methods_as_percent_of_their_mean": 12.6, "what_it_adds_to_a_via_of_10_by_10_nm_in_r²SCAN_ohm": 14.0, "specific_resistance_if_the_join_scattered_every_electron_at_random_from_r²SCAN's_leads_fOhm_m2": 0.984}, "adhesion": {"lower Mo | upper Al3Li": {"work_of_adhesion_J_m2": {"r²SCAN": 3.64, "PBEsol": 3.75, "RPBE": 3.1}, "work_functions_of_the_parted_faces_in_r²SCAN_eV": {"lower half": 4.55, "upper half": 4.01}}}, "with_copper_for_comparison": {"Cu(111) | Mo(110)": {"specific_resistance_fOhm_m2": {"r²SCAN": 1.46, "PBEsol": 1.39, "LAK": 1.53}, "work_of_adhesion_J_m2": {"r²SCAN": 3.58, "PBEsol": 3.82, "RPBE": 2.85}}, "Cu(111) | Al3Li(111)": {"specific_resistance_fOhm_m2": {"r²SCAN": 0.475, "PBEsol": 0.447, "LAK": 0.504}, "work_of_adhesion_J_m2": {"r²SCAN": 2.39, "PBEsol": 2.52, "RPBE": 1.83}}}, "bonds_and_charges_in_r²SCAN": {"lower Mo | upper Al3Li": {"spacing_of_the_two_first_layers_A": 2.18, "their_ranges_of_heights_A": [0.08, 0.18], "pairs_of_the_two_materials": {"Mo-Li": {"shortest_A": 2.69, "within_3.28_A": {"per_nm2": 14.3, "mean_A": 2.97}}, "Mo-Al": {"shortest_A": 2.61, "within_3.19_A": {"per_nm2": 38.2, "mean_A": 2.84}}}, "atoms_at_the_interface": {"lower Mo": {"Mo": {"atoms": 12, "mean_bader_charge_e": -0.39}}, "upper Al3Li": {"Li": {"atoms": 3, "mean_bader_charge_e": 0.83}, "Al": {"atoms": 9, "mean_bader_charge_e": 0.24}}}}, "the leads' deeper relaxed planes": {"lower Mo": {"Mo": {"atoms": 24, "mean_bader_charge_e": 0.02}}, "upper Al3Li": {"Li": {"atoms": 6, "mean_bader_charge_e": 0.85}, "Al": {"atoms": 18, "mean_bader_charge_e": -0.29}}}, "net_bader_charge_e_per_nm2": {"lower Mo": -5.1, "upper Al3Li": 5.1}}, "structure": {"about": "The relaxed slab. Its first 24 atoms and its next 24 are perfect crystal, which the lower and the upper lead continue.", "cell_A": [[5.5578, 0.0, 0.0], [-2.7789, 15.068, 0.0], [0.0, 0.0, 34.0]], "atoms_A": [["Mo", 3.705, 5.023, 8.732], ["Mo", 2.779, 7.534, 8.732], ["Mo", 1.853, 10.045, 8.732], ["Mo", 0.926, 12.557, 8.732], ["Mo", 2.779, 0.0, 8.732], ["Mo", 1.853, 2.511, 8.732], ["Mo", 0.926, 5.023, 8.732], ["Mo", 0.0, 7.534, 8.732], ["Mo", -0.926, 10.045, 8.732], ["Mo", -1.853, 12.557, 8.732], ["Mo", 0.0, 0.0, 8.732], ["Mo", 4.631, 2.511, 8.732], ["Mo", -0.926, 6.278, 6.5], ["Mo", 3.705, 8.79, 6.5], ["Mo", 2.779, 11.301, 6.5], ["Mo", 1.853, 13.812, 6.5], ["Mo", 3.705, 1.256, 6.5], ["Mo", 2.779, 3.767, 6.5], ["Mo", 1.853, 6.278, 6.5], ["Mo", 0.926, 8.79, 6.5], ["Mo", 0.0, 11.301, 6.5], ["Mo", -0.926, 13.812, 6.5], ["Mo", 0.926, 1.256, 6.5], ["Mo", 0.0, 3.767, 6.5], ["Li", 3.142, 7.775, 24.498], ["Li", 0.363, 2.753, 24.498], ["Li", 0.363, 12.798, 24.498], ["Al", 0.363, 7.775, 24.498], ["Al", 3.142, 2.753, 24.498], ["Al", 3.142, 12.798, 24.498], ["Al", 1.752, 5.264, 24.498], ["Al", 4.531, 0.241, 24.498], ["Al", -1.026, 10.287, 24.498], ["Al", 4.531, 5.264, 24.498], ["Al", 1.752, 0.241, 24.498], ["Al", 1.752, 10.287, 24.498], ["Li", 0.363, 6.092, 26.803], ["Li", 3.142, 1.07, 26.803], ["Li", 3.142, 11.115, 26.803], ["Al", 3.142, 6.092, 26.803], ["Al", 0.363, 1.07, 26.803], ["Al", 0.363, 11.115, 26.803], ["Al", 4.531, 3.581, 26.803], ["Al", -1.026, 13.626, 26.803], ["Al", 1.752, 8.604, 26.803], ["Al", 1.752, 3.581, 26.803], ["Al", 1.752, 13.626, 26.803], ["Al", -1.026, 8.604, 26.803], ["Mo", 1.849, 2.512, 13.198], ["Mo", 0.932, 5.019, 13.208], ["Mo", 0.013, 7.529, 13.18], ["Mo", -0.92, 10.039, 13.198], ["Mo", -1.856, 12.55, 13.181], ["Mo", 5.541, -0.005, 13.198], ["Mo", 4.619, 2.511, 13.204], ["Mo", 3.712, 5.019, 13.197], ["Mo", 2.79, 7.529, 13.187], ["Mo", 1.867, 10.042, 13.179], ["Mo", 0.931, 12.551, 13.192], ["Mo", 2.776, 0.006, 13.194], ["Mo", 2.776, 3.768, 10.969], ["Mo", 1.859, 6.276, 10.966], ["Mo", 0.926, 8.79, 10.964], ["Mo", 0.004, 11.302, 10.962], ["Mo", -0.929, 13.816, 10.968], ["Mo", 0.926, 1.256, 10.969], ["Mo", 0.0, 3.763, 10.971], ["Mo", -0.919, 6.27, 10.965], ["Mo", 3.709, 8.784, 10.962], ["Mo", 2.785, 11.297, 10.964], ["Mo", 1.849, 13.814, 10.966], ["Mo", 3.706, 1.258, 10.971], ["Li", 0.793, 12.512, 17.663], ["Li", 2.849, 7.554, 17.688], ["Li", 4.655, 2.54, 17.671], ["Al", -2.012, 12.649, 17.546], ["Al", 0.068, 7.563, 17.55], ["Al", 1.898, 2.432, 17.542], ["Al", -0.988, 10.105, 17.538], ["Al", 1.063, 4.992, 17.564], ["Al", 5.41, 0.112, 17.506], ["Al", 1.79, 10.057, 17.559], ["Al", 3.852, 5.034, 17.567], ["Al", -0.098, 14.95, 17.533], ["Li", 3.131, 11.135, 19.866], ["Li", 0.287, 6.152, 19.95], ["Li", 3.247, 1.189, 19.876], ["Al", 0.356, 11.064, 19.885], ["Al", 3.054, 6.114, 19.983], ["Al", 0.468, 1.197, 19.886], ["Al", 1.678, 8.604, 19.931], ["Al", 4.513, 3.715, 20.012], ["Al", -0.913, 13.68, 19.855], ["Al", -1.085, 8.606, 19.887], ["Al", 1.745, 3.677, 19.937], ["Al", 1.877, 13.696, 19.829], ["Li", 0.344, 9.461, 22.188], ["Li", 3.112, 4.423, 22.236], ["Li", -2.359, 14.497, 22.152], ["Al", 3.123, 9.458, 22.185], ["Al", 0.339, 4.433, 22.219], ["Al", 0.429, 14.489, 22.171], ["Al", -1.063, 6.948, 22.215], ["Al", 1.768, 1.93, 22.2], ["Al", 1.786, 11.976, 22.178], ["Al", 1.707, 6.946, 22.227], ["Al", 4.544, 1.928, 22.219], ["Al", -0.992, 11.98, 22.169], ["Mo", 0.914, 1.261, 15.379], ["Mo", -0.894, 6.29, 15.386], ["Mo", 0.015, 11.309, 15.38], ["Mo", 3.685, 1.253, 15.44], ["Mo", 1.884, 6.307, 15.402], ["Mo", 2.785, 11.284, 15.407], ["Mo", 2.794, 3.785, 15.424], ["Mo", 0.946, 8.795, 15.379], ["Mo", 1.822, 13.791, 15.408], ["Mo", 0.001, 3.761, 15.421], ["Mo", 3.718, 8.77, 15.39], ["Mo", -0.952, 13.786, 15.362]]}, "run_times": ["r²SCAN relaxation of a bulk crystal, in our DFT code (1 atoms): 4 s on 8 vCPUs (AMD EPYC).", "r²SCAN relaxation of a bulk crystal, in our DFT code (4 atoms): 7 s on 16 vCPUs (AMD EPYC).", "r²SCAN relaxation of the bulk crystals on their common plane lattice, in our DFT code (4 atoms): 91 s on 16 vCPUs (Intel Xeon).", "search for the stack's forms with the learned potentials PET-MAD-XS and PET-MAD, 2 runs (120 atoms): 432 to 541 s each on 16 vCPUs (AMD EPYC, Intel Xeon).", "r²SCAN relaxation of the stack, in our DFT code, 3 runs (120 atoms): 231 to 378 s each on 16 vCPUs (AMD EPYC, Intel Xeon).", "r²SCAN single point, in our DFT code (120 atoms): 55 s on one H100.", "r²SCAN relaxation of one of the parted halves, in our DFT code, 2 runs (60 atoms): 27 to 113 s each on 16 vCPUs (AMD EPYC, Intel Xeon).", "r²SCAN single point, in our DFT code, 2 runs (60 atoms): 293 to 1,528 s each on 16 vCPUs (AMD EPYC, Intel Xeon).", "PBEsol relaxation of a bulk crystal, in our DFT code (1 atoms): 6 s on 8 vCPUs (AMD EPYC).", "PBEsol relaxation of a bulk crystal, in our DFT code (4 atoms): 10 s on 16 vCPUs (Intel Xeon 6975P-C).", "PBEsol single point, in our DFT code, 2 runs (60 atoms): 67 to 661 s each on 16 vCPUs (AMD EPYC).", "RPBE relaxation of a bulk crystal, in our DFT code (1 atoms): 6 s on 8 vCPUs (AMD EPYC).", "RPBE relaxation of a bulk crystal, in our DFT code (4 atoms): 19 s on 16 vCPUs (Intel Xeon).", "RPBE single point, in our DFT code, 2 runs (60 atoms): 113 to 1,444 s each on 16 vCPUs (Intel Xeon).", "PBEsol single point, in our DFT code (120 atoms): 33 s on one H100.", "RPBE single point, in our DFT code (120 atoms): 31 s on one H100.", "r²SCAN transmission in our DFT code (240 atoms): 147 s on one H100.", "PBEsol transmission in our DFT code (240 atoms): 101 s on one H100.", "LAK transmission in our DFT code (240 atoms): 201 s on one H100."]}